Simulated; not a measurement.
{"formula": "Mg6Sn2Si", "space_group": "Immm", "property": "Seebeck coefficient against doping and temperature", "of": {"carriers": "holes"}, "method": {"name": "Boltzmann equation at a constant relaxation time, on HSE06's bands with spin–orbit coupling, as our own script fitted them to its levels and r²SCAN's", "program": "The DFT code and BoltzTraP2 26.3.1", "known_error": "In our tests on 16 doped crystals with gaps under 1 eV in r²SCAN, it missed 66 measured coefficients by 20 μV/K in the median, and nine in ten by under 70."}, "notes": ["BoltzTraP2 interpolated the bands from 704 k-points that symmetry leaves distinct, and misses further points near the edges by about 2 meV.", "Each mass is that of one parabolic band with as many holes and the same conductivity or Seebeck coefficient. Those are of the holes alone, and count the undoped crystal's own among them.", "The values without an axis are for grains of all orientations side by side.", "While one sign of carrier conducts, the coefficient depends on how the relaxation time changes with energy, and not on its length. The second set of values has scattering in proportion to the density of states, which in doped crystals missed measurements by more, nearly always falling short, and sometimes had the wrong sign.", "Doping only moves the Fermi level in the static crystal's bands, which is crude at 10²¹ per cm³. Phonon drag and polarons are left out, and whether the crystal can be so doped or so heated isn't calculated."], "caution": "Some of these results are doubtful; see the notes after them.", "structure": {"cell": {"a": 4.684, "b": 6.629, "c": 14.027}, "sites": [["Mg", "4g", 0, 0.2629, 0], ["Mg", "8l", 0, 0.2428, 0.3399], ["Sn", "4i", 0, 0, 0.1662], ["Si", "2c", 0.5, 0.5, 0]], "relaxed_in": "r²SCAN", "starting_structure": "a calculated one from the Materials Project"}, "values": {"net_doping_per_cm3": [1e+18, 1e+19, 1e+20, 1e+21], "seebeck_coefficient_microvolt_per_K": {"300 K": [399, 230, 107, 34], "600 K": [-60, 253, 187, 67], "900 K": [-105, -17, 216, 96]}, "seebeck_coefficient_with_scattering_by_density_of_states_microvolt_per_K": {"300 K": [285, 124, 45, 19], "600 K": [67, 192, 100, 38], "900 K": [-9, 47, 135, 55]}, "seebeck_coefficient_by_axis_microvolt_per_K": {"a": {"300 K": [384, 214, 102, 31], "600 K": [-34, 252, 180, 60], "900 K": [-78, 7, 210, 88]}, "b": {"300 K": [408, 237, 106, 36], "600 K": [-56, 257, 187, 70], "900 K": [-108, -19, 216, 98]}, "c": {"300 K": [434, 262, 119, 37], "600 K": [-117, 252, 201, 74], "900 K": [-142, -52, 225, 107]}}, "conductivity_over_relaxation_time_1e18_per_ohm_m_s": {"300 K": [0.085, 0.8, 7.3, 63], "600 K": [0.55, 0.89, 7.1, 62], "900 K": [2.9, 2.8, 7.2, 61]}, "conductivity_over_relaxation_time_by_axis_1e18_per_ohm_m_s": {"a": {"300 K": [0.14, 1.3, 10, 80], "600 K": [0.74, 1.2, 9.6, 78], "900 K": [3.7, 3.6, 9.5, 75]}, "b": {"300 K": [0.075, 0.73, 6.9, 59], "600 K": [0.5, 0.82, 6.7, 59], "900 K": [2.7, 2.6, 6.7, 58]}, "c": {"300 K": [0.042, 0.43, 5.0, 50], "600 K": [0.39, 0.59, 5.0, 50], "900 K": [2.3, 2.2, 5.3, 51]}}, "undoped_seebeck_coefficient_microvolt_per_K": {"300 K": -144, "600 K": -126, "900 K": -114}, "undoped_seebeck_coefficient_with_scattering_by_density_of_states_microvolt_per_K": {"300 K": 117, "600 K": 25, "900 K": -16}, "undoped_seebeck_coefficient_by_axis_microvolt_per_K": {"a": {"300 K": -127, "600 K": -97, "900 K": -88}, "b": {"300 K": -112, "600 K": -123, "900 K": -118}, "c": {"300 K": -239, "600 K": -183, "900 K": -151}}, "undoped_conductivity_over_relaxation_time_1e18_per_ohm_m_s": {"300 K": 0.011, "600 K": 0.56, "900 K": 2.9}, "undoped_conductivity_over_relaxation_time_by_axis_1e18_per_ohm_m_s": {"a": {"300 K": 0.017, "600 K": 0.75, "900 K": 3.7}, "b": {"300 K": 0.0089, "600 K": 0.51, "900 K": 2.7}, "c": {"300 K": 0.0061, "600 K": 0.41, "900 K": 2.4}}, "undoped_carriers_of_each_sign_per_cm3": {"300 K": 5.3e+16, "600 K": 3e+18, "900 K": 1.6e+19}, "fermi_level_below_the_valence_band_top_eV": {"300 K": [-0.04, 0.02, 0.13, 0.39], "600 K": [-0.1, -0.04, 0.1, 0.38], "900 K": [-0.1, -0.08, 0.06, 0.37]}, "conductivity_mass_in_electron_masses": {"300 K": [0.33, 0.35, 0.39, 0.45], "600 K": [0.38, 0.38, 0.4, 0.45], "900 K": [0.4, 0.41, 0.41, 0.46]}, "seebeck_mass_in_electron_masses": {"300 K": [0.5, 0.57, 0.84, 1.1], "600 K": [0.79, 0.8, 0.93, 1.1], "900 K": [0.95, 0.95, 1.0, 1.1]}, "highest_power_factor_over_relaxation_time_1e10_W_per_m_K2_s": {"300 K": 9.8, "600 K": 32, "900 K": 59}, "doping_at_that_power_factor_per_cm3": {"300 K": 3e+20, "600 K": 4e+20, "900 K": 6e+20}, "seebeck_coefficient_at_that_power_factor_microvolt_per_K": {"300 K": 67, "600 K": 107, "900 K": 121}, "with_a_coefficient_of_at_least_100_microvolt_per_K": {"highest_power_factor_over_relaxation_time_1e10_W_per_m_K2_s": {"300 K": 8.6}, "doping_at_that_power_factor_per_cm3": {"300 K": 1e+20}, "seebeck_coefficient_at_that_power_factor_microvolt_per_K": {"300 K": 101}}, "gap_of_these_bands_eV": 0.26}, "ground_state": {"method": "r²SCAN", "program": "dft", "energy_above_hull_meV_per_atom": 11, "magnetic_order": "none"}, "notes_on_the_results": {"notes": ["The bands are r²SCAN's, corrected by a fit to HSE06's own levels at 52 k-points. Near the edges the fit misses a point that is left out of it by about 3 meV, on average.", "The bands have a gap of 0.26 eV, against a gap of 0.19 eV in r²SCAN with spin–orbit coupling. HSE06 was made self-consistent on a thin k-mesh, which can widen a narrow gap by about 0.05 eV.", "Within 0.3 eV of their top, the valence bands have maxima at Γ (one valley) and at Γ (one valley, 0.06 eV lower).", "The undoped crystal's own electrons and holes change the coefficient by 10 μV/K or more up to 10¹⁹ per cm³ at 600 K and up to 10²⁰ at 900 K, and the second set's often at heavier doping and lower temperature too. Those values, of which some even have their sign reversed, hang on the gap, and on giving electrons and holes the same relaxation time.", "The undoped values hang on the gap, and the coefficient above all on the assumption that electrons and holes have the same relaxation time. At 300 and 600 K the two sets disagree even in its sign, so the bands alone don't settle it. At 300 K they hold only for a perfect crystal, since a real one's defects can outnumber so few carriers.", "The highest power factor is sought among the dopings of 10¹⁷ to 10²¹ per cm³ that give the coefficient the carriers' own sign, and leave the Fermi level within 0.5 eV of the gap. At 300 K its coefficient is under 100 μV/K in size, so the carriers' own conduction of heat would leave a poor thermoelectric.", "The remaining notes are on the crystal's structure and ground state.", "In r²SCAN, a gap as narrow as this crystal's is often half the real one, or less."]}, "run_times": {"this_property": ["r²SCAN+SOC single point with band energies, 9 runs (9 atoms, 72 k-points): from 7 s (bands at 6 k-points) to 45 s (bands at 127 k-points) on 16 vCPUs, summing to 3.3 min.", "Gaussian-process model of a hybrid's correction to the bands, 3 runs: 2 s each on 4 vCPUs (Intel Xeon), summing to 6 s.", "HSE06+SOC single point with band energies, 2 runs (9 atoms, 16 k-points, light settings): 92 s (bands at 26 k-points) and 93 s (bands at 20 k-points) on 16 vCPUs.", "BoltzTraP2, band interpolation and Boltzmann transport (9 atoms, 9 bands, 704 irreducible k-points): 23 s on 4 vCPUs (Intel Xeon).", "BoltzTraP2, band interpolation and search for valleys (9 atoms, 9 bands, 704 irreducible k-points): 22 s on 4 vCPUs (Intel Xeon).", "Together these used 1.8 vCPU-hours."]}}